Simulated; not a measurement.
{"formula": "ZnB9N", "space_group": "R-3m", "property": "quasiparticle band gap", "method": {"name": "G₀W₀ from r²SCAN, without phonons or spin–orbit coupling, but for the values that name the coupling", "program": "dft", "known_error": "In our tests on 44 semiconductors without heavy atoms, none an oxide, G₀W₀ from r²SCAN missed the measured band gap by 0.15 eV on average, and was more often too wide."}, "notes": ["For the gap with spin–orbit coupling, each band edge is moved as the coupling moves it in r²SCAN.", "The DFT code gives the quasiparticle levels, and our own scripts extrapolate them in plane waves and k-points and interpolate them onto a denser mesh of k-points.", "Coordinates of k are in the reciprocal axes of the conventional cell."], "structure": {"cell": {"a": 5.459, "c": 19.951}, "sites": [["Zn", "6c", 0, 0, 0.1938], ["B", "18h", 0.1077, 0.8923, 0.536], ["B", "18h", 0.1085, 0.8915, 0.067], ["B", "18h", 0.1564, 0.8436, 0.6834], ["N", "6c", 0, 0, 0.2972]], "relaxed_in": "r²SCAN", "starting_structure": "a guess, made by putting other elements into another crystal's structure, and relaxing or resizing it with learned potentials"}, "values": {"band_gap_eV": 1.38, "gap_type": "indirect", "valence_top_at": "zone-boundary point k = (0, 0, 1.5)", "conduction_bottom_at": "zone-boundary point k = (0.5, 0, 0.5)", "least_direct_gap_eV": 2.18, "least_direct_gap_at": "zone-boundary point k = (0.5, 0, 0.5)", "numerical_error_eV": 0.11, "quasiparticle_weight_at_valence_top": 0.8, "quasiparticle_weight_at_conduction_bottom": 0.81, "gap_between_the_same_states_in_r²SCAN_eV": 0.76, "gap_between_the_same_states_with_bare_exchange_eV": 6.2, "band_gap_with_spin_orbit_eV": 1.38, "least_direct_gap_with_spin_orbit_eV": 2.18}, "ground_state": {"method": "r²SCAN", "program": "dft", "energy_above_hull_meV_per_atom": 1, "band_gap_eV": 0.76, "magnetic_order": "none"}, "notes_on_the_results": {"notes": ["On 64 k-points, with the screening and the empty bands cut off at 100 eV, G₀W₀'s gap is an unconverged 1.24 eV. Extrapolating the mesh, from 32 and 64 points, changes that by 0.00 eV. Extrapolating the basis, by runs with harder PAW files and cutoffs of up to 260 eV on a coarser mesh, and by a remainder that is fitted to higher cutoffs in small cells, changes it by +0.15 eV. The numerical error is about ±0.11 eV, mostly from carrying the basis's effect from the coarser mesh to the edge states.", "Spin–orbit coupling changes r²SCAN's gap by under 0.02 eV."]}, "run_times": {"this_property": ["G₀W₀@r²SCAN quasiparticle energies with their ground state, 5 runs (22 atoms): from 8 s (4 k-points, 434 bands, 100 eV screening cutoff) to 41 s (4 k-points, 1,686 bands, 260 eV screening cutoff) on 4 vCPUs (Intel Xeon), summing to 1.8 min.", "G₀W₀@r²SCAN quasiparticle energies with their ground state (22 atoms, 4×4×4 k-mesh, 434 bands, 100 eV screening cutoff): 13 s on 16 vCPUs (Intel Xeon).", "r²SCAN single point with band energies (22 atoms, 108 k-points, bands at 7 k-points): 7 s on 4 vCPUs (Intel Xeon).", "r²SCAN+SOC single point with band energies (22 atoms, 108 k-points, with a search for the band edges over many further k-points): 8 s on 16 vCPUs (Intel Xeon).", "Together these used 13 vCPU-minutes."]}}